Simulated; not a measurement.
{"formula": "InB5O8(OH)2", "space_group": "C2", "property": "surface energy and band edges", "of": {"face": "(1 1 -1)", "terminations": ["half a plane of O, with In at 0.33 Å beneath it as cut", "half a plane of O, with B at 0.37 Å beneath it as cut"]}, "method": {"name": "r²SCAN on a slab", "program": "dft"}, "notes": ["The cut leaves half of one plane on each side, and a face that ends in a whole plane can have very different values.", "The cut breaks 7.8 B–O (1.44 to 1.49 Å) and 5.2 In–O (2.15 to 2.22 Å) bonds per nm², for the two new faces together.", "The slab's two sides differ, so its energy and stress are their means, and any pair of numbers is in the order of the terminations.", "The slab is bare and stoichiometric. A learned potential (PET-OMat) chose its cut.", "The remaining notes are on the crystal's structure and ground state.", "The gap in r²SCAN is typically 20 to 30% too narrow, by our tests."], "caution": "Some of these results are doubtful; see the notes after them.", "structure": {"cell": {"a": 4.377, "b": 7.856, "c": 8.594, "beta": 104}, "sites": [["In", "2a", 0, 0.0009, 0], ["H", "4c", 0.2197, 0.4819, 0.4248], ["B", "2b", 0, 0.7451, 0.5], ["B", "4c", 0.0966, 0.6725, 0.2246], ["B", "4c", 0.1129, 0.343, 0.22], ["O", "4c", 0.1403, 0.646, 0.3953], ["O", "4c", 0.1831, 0.5116, 0.1558], ["O", "4c", 0.2289, 0.3207, 0.819], ["O", "4c", 0.2395, 0.7075, 0.8501], ["O", "4c", 0.2466, 0.8525, 0.6037]], "relaxed_in": "r²SCAN", "starting_structure": "a calculated one from the Materials Cloud three-dimensional crystals database, as copied in the data set Massive Atomic Diversity", "slab": {"atoms": 90, "thickness_A": 18.6, "surface_cell": {"a": 4.5, "b": 8.65, "gamma": 97.4}}}, "values": {"mean_surface_energy_J_per_m2": null, "ionisation_energy_eV": null, "electron_affinity_eV": null}, "ground_state": {"method": "r²SCAN", "program": "dft", "energy_above_hull_meV_per_atom": 0, "magnetic_order": "none"}, "notes_on_the_results": {"notes": ["As cut, the slab has an electric field inside, from a polar cut or from charge that passes between its sides, and it wasn't relaxed. Another termination of this face needn't have one. Such a field tilts a slab's levels, and makes its energy depend on its thickness. So its figures are unreliable, and none is given as a value."], "on_the_method": {"known_error": "None applies, since it gives no value."}}, "run_times": {"this_property": ["The learned potential PET-OMat, first guess at the structure, which DFT may not use (18 atoms): 14 s on 4 vCPUs (AMD EPYC).", "The learned potential PET-OMat, screening and relaxations of candidate slabs, 7 runs: from 3.3 min (at most 128 atoms, 1 face) to 19 min (at most 128 atoms, 12 faces) on 16 vCPUs (AMD EPYC), summing to 55 min.", "r²SCAN single point, 24 runs: from 11 s (36 atoms, 63 k-points) to 5.0 min (144 atoms, 52 k-points, cell with vacuum) on 16 vCPUs, summing to 37 min.", "r²SCAN single point, 6 runs (18 atoms): from 10 s to 17 s (both of those: 105 k-points) on 4 vCPUs (AMD EPYC), summing to 85 s.", "r²SCAN single point with band energies, 2 runs (18 atoms, bands at 1 k-point): 7 s (45 k-points) and 8 s (54 k-points) on 4 vCPUs (AMD EPYC).", "HSE06 single point with band energies (18 atoms, 45 k-points, bands at 4 k-points): 17 s on 16 vCPUs (AMD EPYC).", "Together these used 25 vCPU-hours.", "These runs were for 9 cuts of its faces together."]}}